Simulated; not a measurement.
{"formula": "KEuPSe4", "space_group": "P2_1/m", "property": "formation and cohesive energy", "units": {"formation energy": "eV per atom", "cohesive energy": "eV per atom"}, "notes": ["The measured volume is a single paper's, mostly at room temperature, and other papers' can differ from it by 1 or 2%.", "These energies are for 0 K, without zero-point motion, and without spin–orbit coupling unless their method names it.", "The starting structure is a measured one from the Crystallography Open Database, with 14 atoms in the primitive cell.", "Each ground state has the lowest of a few collinear magnetic orders, which needn't be the real crystal's.", "A method without structure_from relaxed the crystal itself. Its time sums all of its runs on this crystal, with any search of magnetic orders. A method with structure_from starts from that ground state, whose runs its time leaves out, and so does one with relaxed_again_from, which then relaxes the crystal by its own method. Runs on elements and free atoms, which many crystals share, are mostly left out too. Machines differ, so like runs' times can differ severalfold. K-points are counted before symmetry."], "notes_on_several_methods": [{"methods": ["LDA", "AM05", "PBE", "PBEsol", "BEEF-vdW", "optB86b-vdW", "optB88-vdW", "PBE+D3", "rev-vdW-DF2", "revPBE+D3", "rVV10", "vdW-DF-cx", "vdW-DF2", "vdW-DF3-opt2", "r²SCAN in VASP 6.6.1", "r²SCAN+D3", "r²SCAN+D4"], "note": "The ground state's runs didn't search the filling of the open d or f shell, so a state of lower energy, perhaps with a gap, may have been missed."}], "calculated": {"the local density approximation": [{"method": "LDA", "program": "our DFT code", "notes": ["Its PAW files were made for PBE, and in tests two programs' LDA formation energies typically differed by 0.01 eV per atom, and by 0.02 in oxides."], "values": {"formation energy": -0.985}, "volume_above_measured_percent": -10.1, "magnetic_order": "antiferromagnetic, undecided", "vCPU_hours": 2.6, "longest_run": "Our DFT code, LDA single point with band energies (28 atoms, 120 k-points, bands at 110 k-points, spin-polarised): 2.4 min on 16 vCPUs (AMD EPYC)", "notes_on_the_results": {"notes": ["Its formation energy is from bcc K (space group Im-3m), bcc Eu (space group Im-3m, antiferromagnetic in LDA), black P (space group Cmce; measured enthalpies usually start from red P or else from white P, which lies higher) and trigonal Se (space group P3_121)."]}}], "GGAs": [{"method": "AM05", "program": "VASP 6.6.1", "values": {"formation energy": -0.982}, "volume_above_measured_percent": 0.0, "magnetic_order": "ferromagnetic, undecided", "notes_on_the_results": {"notes": ["Its formation energy is from bcc K (space group Im-3m), hcp Eu (space group P6_3/mmc, ferromagnetic in AM05; AM05 puts this form 16 meV per atom lower than bcc Eu), black P (space group Cmce; measured enthalpies usually start from red P or else from white P, which lies higher) and trigonal Se (space group P3_121)."]}}, {"method": "BLYP", "program": "our DFT code", "values": {"formation energy": -1.004}, "volume_above_measured_percent": 14.1, "magnetic_order": "antiferromagnetic", "vCPU_hours": 3.9, "longest_run": "Our DFT code, BLYP single point with band energies (28 atoms, 96 k-points, bands at 137 k-points, spin-polarised): 3.2 min on 16 vCPUs (AMD EPYC)", "notes_on_the_results": {"notes": ["Its formation energy is from bcc K (space group Im-3m), bcc Eu (space group Im-3m, antiferromagnetic in BLYP), black P (space group Cmce; measured enthalpies usually start from red P or else from white P, which lies higher) and trigonal Se (space group P3_121)."]}}, {"method": "PBE", "program": "VASP 6.6.1", "values": {"formation energy": -0.989}, "volume_above_measured_percent": 4.2, "magnetic_order": "antiferromagnetic, undecided", "notes_on_the_results": {"notes": ["Its formation energy is from bcc K (space group Im-3m), bcc Eu (space group Im-3m, antiferromagnetic in PBE), black P (space group Cmce; measured enthalpies usually start from red P or else from white P, which lies higher) and trigonal Se (space group P3_121)."]}}, {"method": "PBE", "program": "our DFT code", "values": {"formation energy": -0.992}, "volume_above_measured_percent": 4.4, "magnetic_order": "antiferromagnetic, undecided", "vCPU_hours": 4.5, "longest_run": "Our DFT code, PBE single point with band energies (28 atoms, 112 k-points, bands at 14 k-points, spin-polarised): 2.7 min on 16 vCPUs (Intel Xeon)", "notes_on_the_results": {"notes": ["Its formation energy is from bcc K (space group Im-3m), bcc Eu (space group Im-3m, antiferromagnetic in PBE), black P (space group Cmce; measured enthalpies usually start from red P or else from white P, which lies higher) and trigonal Se (space group P3_121)."]}}, {"method": "PBEsol", "program": "our DFT code", "values": {"formation energy": -0.98}, "volume_above_measured_percent": -4.1, "magnetic_order": "antiferromagnetic, undecided", "vCPU_hours": 2.8, "longest_run": "Our DFT code, PBEsol single point with band energies (28 atoms, 120 k-points, bands at 120 k-points, spin-polarised): 2.0 min on 16 vCPUs (AMD EPYC)", "notes_on_the_results": {"notes": ["Its formation energy is from bcc K (space group Im-3m), bcc Eu (space group Im-3m, antiferromagnetic in PBEsol), black P (space group Cmce; measured enthalpies usually start from red P or else from white P, which lies higher) and trigonal Se (space group P3_121)."]}}, {"method": "PBEsol", "program": "VASP 6.6.1", "values": {"formation energy": -0.974}, "volume_above_measured_percent": -3.8, "magnetic_order": "ferromagnetic, undecided", "notes_on_the_results": {"notes": ["Its formation energy is from bcc K (space group Im-3m), hcp Eu (space group P6_3/mmc, ferromagnetic in PBEsol; PBEsol puts this form 12 meV per atom lower than bcc Eu), black P (space group Cmce; measured enthalpies usually start from red P or else from white P, which lies higher) and trigonal Se (space group P3_121)."]}}, {"method": "revPBE", "program": "our DFT code", "values": {"formation energy": -0.959}, "volume_above_measured_percent": 12.1, "magnetic_order": "antiferromagnetic, undecided", "vCPU_hours": 6.1, "longest_run": "Our DFT code, revPBE single point with band energies (28 atoms, 120 k-points, bands at 128 k-points, spin-polarised): 6.2 min on 16 vCPUs (AMD EPYC)", "notes_on_the_results": {"notes": ["Its formation energy is from bcc K (space group Im-3m), bcc Eu (space group Im-3m, antiferromagnetic in revPBE), black P (space group Cmce; measured enthalpies usually start from red P or else from white P, which lies higher) and trigonal Se (space group P3_121)."]}}, {"method": "RPBE", "program": "our DFT code", "values": {"formation energy": -0.95}, "volume_above_measured_percent": 13.9, "magnetic_order": "antiferromagnetic, undecided", "vCPU_hours": 4.0, "longest_run": "Our DFT code, RPBE single point with band energies (28 atoms, 96 k-points, bands at 128 k-points, spin-polarised): 3.2 min on 16 vCPUs (AMD EPYC)", "notes_on_the_results": {"notes": ["Its formation energy is from bcc K (space group Im-3m), hcp Eu (space group P6_3/mmc, ferromagnetic in RPBE; RPBE puts this form 24 meV per atom lower than bcc Eu), black P (space group Cmce; measured enthalpies usually start from red P or else from white P, which lies higher) and trigonal Se (space group P3_121)."]}}], "GGAs with dispersion forces": [{"method": "BEEF-vdW", "program": "VASP 6.6.1", "values": {"formation energy": -1.008}, "volume_above_measured_percent": 7.2, "magnetic_order": "ferromagnetic, undecided", "notes_on_the_results": {"notes": ["Its formation energy is from bcc K (space group Im-3m), distorted bcc Eu (space group Cmme, antiferromagnetic in BEEF-vdW), black P (space group Cmce; measured enthalpies usually start from red P or else from white P, which lies higher) and trigonal Se (space group P3_121)."]}}, {"method": "optB86b-vdW", "program": "VASP 6.6.1", "values": {"formation energy": -0.997}, "volume_above_measured_percent": -2.0, "magnetic_order": "ferromagnetic, undecided", "notes_on_the_results": {"notes": ["Its formation energy is from bcc K (space group Im-3m), bcc Eu (space group Im-3m, antiferromagnetic in optB86b-vdW), black P (space group Cmce; measured enthalpies usually start from red P or else from white P, which lies higher) and trigonal Se (space group P3_121)."]}}, {"method": "optB88-vdW", "program": "VASP 6.6.1", "values": {"formation energy": -1.016}, "volume_above_measured_percent": -1.4, "magnetic_order": "ferromagnetic, undecided", "notes_on_the_results": {"notes": ["Its formation energy is from bcc K (space group Im-3m), bcc Eu (space group Im-3m, antiferromagnetic in optB88-vdW), black P (space group Cmce; measured enthalpies usually start from red P or else from white P, which lies higher) and trigonal Se (space group P3_121)."]}}, {"method": "PBE+D3", "program": "our DFT code", "values": {"formation energy": -0.996}, "volume_above_measured_percent": -4.9, "magnetic_order": "antiferromagnetic, undecided", "vCPU_hours": 3.3, "longest_run": "Our DFT code, PBE+D3 single point with band energies (28 atoms, 120 k-points, bands at 120 k-points, spin-polarised): 4.1 min on 16 vCPUs (Intel Xeon)", "notes_on_the_results": {"notes": ["Its formation energy is from bcc K (space group Im-3m), bcc Eu (space group Im-3m, antiferromagnetic in PBE+D3), black P (space group Cmce; measured enthalpies usually start from red P or else from white P, which lies higher) and trigonal Se (space group P3_121)."]}}, {"method": "rev-vdW-DF2", "program": "VASP 6.6.1", "values": {"formation energy": -0.985}, "volume_above_measured_percent": -3.1, "magnetic_order": "ferromagnetic, undecided", "notes_on_the_results": {"notes": ["Its formation energy is from bcc K (space group Im-3m), bcc Eu (space group Im-3m, antiferromagnetic in rev-vdW-DF2), black P (space group Cmce; measured enthalpies usually start from red P or else from white P, which lies higher) and trigonal Se (space group P3_121)."]}}, {"method": "revPBE+D3", "program": "our DFT code", "values": {"formation energy": -0.99}, "volume_above_measured_percent": -6.6, "magnetic_order": "antiferromagnetic, undecided", "vCPU_hours": 3.1, "longest_run": "Our DFT code, revPBE+D3 single point with band energies (28 atoms, 120 k-points, bands at 120 k-points, spin-polarised): 5.2 min on 16 vCPUs (AMD EPYC)", "notes_on_the_results": {"notes": ["Its formation energy is from bcc K (space group Im-3m), bcc Eu (space group Im-3m, antiferromagnetic in revPBE+D3), black P (space group Cmce; measured enthalpies usually start from red P or else from white P, which lies higher) and trigonal Se (space group P3_121)."]}}, {"method": "rVV10", "program": "VASP 6.6.1", "values": {"formation energy": -0.96}, "volume_above_measured_percent": -0.3, "magnetic_order": "ferromagnetic, undecided", "notes_on_the_results": {"notes": ["Its formation energy is from bcc K (space group Im-3m), bcc Eu (space group Im-3m, antiferromagnetic in rVV10), black P (space group Cmce; measured enthalpies usually start from red P or else from white P, which lies higher) and trigonal Se (space group P3_121)."]}}, {"method": "vdW-DF-cx", "program": "VASP 6.6.1", "values": {"formation energy": -0.987}, "volume_above_measured_percent": -4.1, "magnetic_order": "ferromagnetic, undecided", "notes_on_the_results": {"notes": ["Its formation energy is from bcc K (space group Im-3m), bcc Eu (space group Im-3m, antiferromagnetic in vdW-DF-cx), black P (space group Cmce; measured enthalpies usually start from red P or else from white P, which lies higher) and trigonal Se (space group P3_121)."]}}, {"method": "vdW-DF2", "program": "VASP 6.6.1", "values": {"formation energy": -0.996}, "volume_above_measured_percent": 8.6, "magnetic_order": "antiferromagnetic, undecided", "notes_on_the_results": {"notes": ["Its formation energy is from bcc K (space group Im-3m), bcc Eu (space group Im-3m, antiferromagnetic in vdW-DF2), black P (space group Cmce; measured enthalpies usually start from red P or else from white P, which lies higher) and trigonal Se (space group P3_121)."]}}, {"method": "vdW-DF3-opt2", "program": "VASP 6.6.1", "values": {"formation energy": -0.981}, "volume_above_measured_percent": -4.0, "magnetic_order": "ferromagnetic, undecided", "notes_on_the_results": {"notes": ["Its formation energy is from bcc K (space group Im-3m), bcc Eu (space group Im-3m, antiferromagnetic in vdW-DF3-opt2), black P (space group Cmce; measured enthalpies usually start from red P or else from white P, which lies higher) and trigonal Se (space group P3_121)."]}}], "meta-GGAs": [{"method": "LAK", "program": "VASP 6.6.1", "values": {"formation energy": -1.105}, "volume_above_measured_percent": 3.2, "magnetic_order": "ferromagnetic, undecided", "notes_on_the_results": {"notes": ["Its formation energy is from bcc K (space group Im-3m), hcp Eu (space group P6_3/mmc, ferromagnetic in LAK; LAK puts this form 55 meV per atom lower than bcc Eu), black P (space group Cmce; measured enthalpies usually start from red P or else from white P, which lies higher) and trigonal Se (space group P3_121)."]}}, {"method": "r²SCAN", "program": "our DFT code", "values": {"formation energy": -1.159, "cohesive energy": 3.52}, "volume_above_measured_percent": 1.1, "magnetic_order": "ferromagnetic, undecided", "vCPU_hours": 1.8, "longest_run": "Our DFT code, r²SCAN single point (14 atoms, 128 k-points, spin-polarised): 37 s on 16 vCPUs (Intel Xeon)", "notes_on_the_results": {"notes": ["Its formation energy is from bcc K (space group Im-3m), distorted bcc Eu (space group Cmme, antiferromagnetic in r²SCAN), black P (space group Cmce; measured enthalpies usually start from red P or else from white P, which lies higher) and trigonal Se (space group P3_121)."]}}, {"method": "r²SCAN", "program": "VASP 6.6.1", "values": {"formation energy": -1.156, "cohesive energy": 3.53}, "volume_above_measured_percent": 0.8, "magnetic_order": "ferromagnetic, undecided", "notes_on_the_results": {"notes": ["Its formation energy is from bcc K (space group Im-3m), distorted bcc Eu (space group Cmme, antiferromagnetic in r²SCAN), black P (space group Cmce; measured enthalpies usually start from red P or else from white P, which lies higher) and trigonal Se (space group P3_121)."]}}, {"method": "r²SCAN+D3", "program": "our DFT code", "values": {"formation energy": -1.167}, "volume_above_measured_percent": -3.0, "magnetic_order": "ferromagnetic, undecided", "vCPU_hours": 4.7, "longest_run": "Our DFT code, r²SCAN+D3 single point (28 atoms, 120 k-points, spin-polarised): 3.6 min on 16 vCPUs (Intel Xeon)", "notes_on_the_results": {"notes": ["Its formation energy is from bcc K (space group Im-3m), distorted bcc Eu (space group Cmme, antiferromagnetic in r²SCAN+D3), black P (space group Cmce; measured enthalpies usually start from red P or else from white P, which lies higher) and trigonal Se (space group P3_121)."]}}, {"method": "r²SCAN+D4", "program": "our DFT code", "values": {"formation energy": -1.151}, "volume_above_measured_percent": -1.5, "magnetic_order": "ferromagnetic, undecided", "vCPU_hours": 3.6, "longest_run": "Our DFT code, r²SCAN+D4 single point (28 atoms, 120 k-points, spin-polarised): 93 s on 16 vCPUs (AMD EPYC)", "notes_on_the_results": {"notes": ["Its formation energy is from bcc K (space group Im-3m), distorted bcc Eu (space group Cmme, antiferromagnetic in r²SCAN+D4), black P (space group Cmce; measured enthalpies usually start from red P or else from white P, which lies higher) and trigonal Se (space group P3_121)."]}}, {"method": "r²SCAN+rVV10", "program": "our DFT code", "values": {"formation energy": -1.155, "cohesive energy": 3.68}, "volume_above_measured_percent": -2.9, "magnetic_order": "antiferromagnetic, undecided", "vCPU_hours": 5.0, "longest_run": "Our DFT code, r²SCAN+rVV10 single point with band energies (28 atoms, 120 k-points, bands at 125 k-points, spin-polarised): 4.3 min on 16 vCPUs (AMD EPYC)", "notes_on_the_results": {"notes": ["Its formation energy is from bcc K (space group Im-3m), distorted bcc Eu (space group Cmme, antiferromagnetic in r²SCAN+rVV10), black P (space group Cmce; measured enthalpies usually start from red P or else from white P, which lies higher) and trigonal Se (space group P3_121)."]}}], "hybrid functionals": [{"method": "B3LYP", "program": "our DFT code", "values": {"formation energy": -1.133}, "volume_above_measured_percent": 13.2, "magnetic_order": "ferromagnetic, undecided", "vCPU_hours": 8.5, "longest_run": "Our DFT code, B3LYP single point (28 atoms, 4 k-points, spin-polarised): 5.0 min on 32 vCPUs (AMD EPYC)", "notes_on_the_results": {"notes": ["Its formation energy is from bcc K (space group Im-3m), distorted bcc Eu (space group Cmme, antiferromagnetic in the lowest state that our search found in B3LYP), black P (space group Cmce; measured enthalpies usually start from red P or else from white P, which lies higher) and trigonal Se (space group P3_121)."]}}, {"method": "HSE06", "program": "our DFT code", "values": {"formation energy": -1.116}, "volume_above_measured_percent": 5.9, "magnetic_order": "ferromagnetic, undecided", "vCPU_hours": 6.7, "longest_run": "Our DFT code, HSE06 relaxation (14 atoms, 8 k-points, spin-polarised, 6 steps): 3.5 min on 16 vCPUs (Intel Xeon)", "notes_on_the_results": {"notes": ["Its formation energy is from bcc K (space group Im-3m), distorted bcc Eu (space group Cmme, antiferromagnetic in the lowest state that our search found in HSE06), black P (space group Cmce; measured enthalpies usually start from red P or else from white P, which lies higher) and trigonal Se (space group P3_121)."]}}, {"method": "HSE06+D3", "program": "our DFT code", "values": {"formation energy": -1.156}, "volume_above_measured_percent": -6.1, "magnetic_order": "antiferromagnetic, undecided", "vCPU_hours": 8.9, "longest_run": "Our DFT code, HSE06+D3 single point (28 atoms, 3 k-points, spin-polarised): 4.7 min on 16 vCPUs (AMD EPYC)", "notes_on_the_results": {"notes": ["Its formation energy is from bcc K (space group Im-3m), distorted bcc Eu (space group Cmme, antiferromagnetic in the lowest state that our search found in HSE06+D3), black P (space group Cmce; measured enthalpies usually start from red P or else from white P, which lies higher) and trigonal Se (space group P3_121)."]}}, {"method": "HSEsol", "program": "our DFT code", "values": {"formation energy": -1.126}, "volume_above_measured_percent": -0.2, "magnetic_order": "ferromagnetic, undecided", "vCPU_hours": 23, "longest_run": "Our DFT code, HSEsol relaxation (14 atoms, 8 k-points, spin-polarised, 5 steps): 14 min on 16 vCPUs (Intel Xeon)", "notes_on_the_results": {"notes": ["Its formation energy is from bcc K (space group Im-3m), distorted bcc Eu (space group Cmme, antiferromagnetic in the lowest state that our search found in HSEsol), black P (space group Cmce; measured enthalpies usually start from red P or else from white P, which lies higher) and trigonal Se (space group P3_121)."]}}, {"method": "PBE0", "program": "our DFT code", "values": {"formation energy": -1.128}, "volume_above_measured_percent": 5.7, "magnetic_order": "ferromagnetic, undecided", "vCPU_hours": 8.1, "longest_run": "Our DFT code, PBE0 single point (28 atoms, 4 k-points, spin-polarised): 4.7 min on 32 vCPUs (AMD EPYC)", "notes_on_the_results": {"notes": ["Its formation energy is from bcc K (space group Im-3m), distorted bcc Eu (space group Cmme, antiferromagnetic in the lowest state that our search found in PBE0), black P (space group Cmce; measured enthalpies usually start from red P or else from white P, which lies higher) and trigonal Se (space group P3_121)."]}}, {"method": "r²SCAN0", "program": "our DFT code", "values": {"formation energy": -1.233}, "volume_above_measured_percent": 2.7, "magnetic_order": "ferromagnetic, undecided", "vCPU_hours": 13, "longest_run": "Our DFT code, r²SCAN0 relaxation (28 atoms, 4 k-points, spin-polarised, 5 steps): 11 min on 32 vCPUs (Intel Xeon)", "notes_on_the_results": {"notes": ["Its formation energy is from bcc K (space group Im-3m), distorted bcc Eu (space group Cmme, antiferromagnetic in the lowest state that our search found in r²SCAN0), black P (space group Cmce; measured enthalpies usually start from red P or else from white P, which lies higher) and trigonal Se (space group P3_121)."]}}, {"method": "r²SCANh", "program": "our DFT code", "values": {"formation energy": -1.191}, "volume_above_measured_percent": 2.4, "magnetic_order": "ferromagnetic, undecided", "vCPU_hours": 9.9, "longest_run": "Our DFT code, r²SCANh single point (28 atoms, 4 k-points, spin-polarised): 6.3 min on 32 vCPUs (Intel Xeon)", "notes_on_the_results": {"notes": ["Its formation energy is from bcc K (space group Im-3m), distorted bcc Eu (space group Cmme, antiferromagnetic in the lowest state that our search found in r²SCANh), black P (space group Cmce; measured enthalpies usually start from red P or else from white P, which lies higher) and trigonal Se (space group P3_121)."]}}]}, "without_a_value": [{"methods": ["SCAN in VASP"], "why": "Our set-up doesn't run it."}, {"methods": ["r²SCAN in ABINIT"], "why": "It ran, and gave no value of this that we count."}, {"methods": ["revTPSS in VASP"], "why": "Our set-up doesn't run it."}, {"methods": ["MS2 in VASP"], "why": "Our set-up doesn't run it."}, {"methods": ["r²SCAN-L in VASP"], "why": "Our set-up doesn't run it."}, {"methods": ["OFR2 in VASP"], "why": "Our set-up doesn't run it."}]}